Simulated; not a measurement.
{"formula": "Y2HgO4", "space_group": "C2/m", "property": "electric field gradients and quadrupole couplings", "method": {"name": "r²SCAN", "program": "dft", "known_error": "These runs use's own PAW data, which differ from the ground state's."}, "notes": ["The gradients are for atoms at rest. Vzz is the tensor's principal value of largest size. A coupling is the size of eQVzz/h, for the isotope's tabulated quadrupole moment Q (Stone, IAEA, INDC(NDS)-0833, 2021). A site's number counts its element's sites in the structure's order.", "Spin–orbit coupling is left out, which can move the gradients at and beside Hg. In our tests it moved some heavy elements' by next to nothing, and Bi's in Bi₂Se₃ by over half.", "We haven't compared a gradient at Hg with measurement, so the known error doesn't cover it.", "The remaining notes are on the crystal's structure and ground state.", "The gap in r²SCAN is typically 20 to 30% too narrow, by our tests."], "structure": {"cell": {"a": 13.562, "b": 3.61, "c": 10.048, "beta": 122.42}, "sites": [["Y", "4i", 0.1192, 0, 0.4613], ["Y", "4i", 0.3401, 0, 0.1997], ["Hg", "4i", 0.3868, 0, 0.8391], ["O", "4i", 0.0823, 0, 0.6531], ["O", "4i", 0.267, 0, 0.3871], ["O", "4i", 0.2979, 0, 0.9454], ["O", "4i", 0.4646, 0, 0.7186]], "relaxed_in": "r²SCAN", "starting_structure": "a calculated one from the Materials Project"}, "values": {"sites": {"Y1": {"Vzz_1e21_V_per_m2": 0.49, "asymmetry": 0.77}, "Y2": {"Vzz_1e21_V_per_m2": 8.29, "asymmetry": 0.3}, "Hg": {"Vzz_1e21_V_per_m2": -64.6, "asymmetry": 0.16, "Vzz_axis": "towards a neighbouring O", "isotope": "201Hg", "quadrupole_coupling_size_MHz": 605, "highest_NQR_line_MHz": 303}, "O1": {"Vzz_1e21_V_per_m2": 0.76, "asymmetry": 0.46, "isotope": "17O", "quadrupole_coupling_size_MHz": 0.473, "highest_NQR_line_MHz": 0.137}, "O2": {"Vzz_1e21_V_per_m2": 1.18, "asymmetry": 0.32, "isotope": "17O", "quadrupole_coupling_size_MHz": 0.729, "highest_NQR_line_MHz": 0.214}, "O3": {"Vzz_1e21_V_per_m2": 11.8, "asymmetry": 0.16, "isotope": "17O", "quadrupole_coupling_size_MHz": 7.3, "highest_NQR_line_MHz": 2.18}, "O4": {"Vzz_1e21_V_per_m2": 11.9, "asymmetry": 0.02, "isotope": "17O", "quadrupole_coupling_size_MHz": 7.36, "highest_NQR_line_MHz": 2.21}}}, "ground_state": {"method": "r²SCAN", "program": "dft", "energy_above_hull_meV_per_atom": 0, "magnetic_order": "none"}, "run_times": {"this_property": ["r²SCAN single point with electric field gradients (14 atoms, 200 k-points): 28 s on 4 vCPUs (Intel Xeon)."]}}